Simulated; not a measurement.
{"formula": "Ba2MnZrO6", "space_group": "Fm-3m", "property": "effective masses", "method": {"name": "r²SCAN+U without spin–orbit coupling or phonons, as the bare bands' conductivity masses, averaged over each edge's carriers at 300 K", "program": "The DFT code and BoltzTraP2 26.3.1", "known_error": "We have no test on magnets, whose masses depend strongly on the functional and the U."}, "notes": ["The distance to the next band is the least at one k-point, among the states within 0.1 eV of the edge.", "The moments are held in their order, which a real crystal may have lost at 300 K. Another order, even of nearly the same energy, can halve or double a heavy mass.", "These masses can depend strongly on the U, and with the same U two codes differed by a quarter in one of our tests. Real carriers in such a crystal may hop as small polarons, which are left out.", "The remaining notes are on the crystal's structure and ground state.", "In our tests on oxides, the gap in r²SCAN with a U missed measured ones by 0.5 eV on average, and was about as often too wide as too narrow.", "r²SCAN+U can choose the wrong magnetic order, or give one to a crystal that really has none."], "caution": "The crystal's structure or ground state is in some doubt; see the notes after the results.", "values": {"electron_mass_mₑ": 1.5, "electron_density_of_states_mass_mₑ": 8.2, "effective_density_of_conduction_states_at_300_K_per_cm3": 5.9e+20, "distance_to_the_next_conduction_band_of_its_spin_eV": 0.0, "hole_mass_mₑ": 2.1, "hole_density_of_states_mass_mₑ": 6.9, "effective_density_of_valence_states_at_300_K_per_cm3": 4.6e+20, "distance_to_the_next_valence_band_of_its_spin_eV": 0.0}, "structure": {"cell": {"a": 8.082}, "sites": [["Ba", "8c", 0.25, 0.25, 0.25], ["Mn", "4a", 0, 0, 0], ["Zr", "4b", 0.5, 0.5, 0.5], ["O", "24e", 0.2398, 0, 0]], "relaxed_in": "r²SCAN+U (U = 1.7 eV on Mn)", "starting_structure": "a calculated one from the Alexandria database"}, "ground_state": {"method": "r²SCAN+U", "program": "dft", "energy_above_hull_meV_per_atom": 37, "magnetic_order": "antiferromagnetic"}, "notes_on_the_results": {"notes": ["Three bands of one spin meet at the valence top, to within 5 meV.", "The magnetic cell is twice as large as the crystal's primitive cell. That folds the bands, so the next band can be the same one, brought from another wavevector.", "The remaining notes are on the crystal's structure and ground state.", "In rougher runs, whose k-points may differ, another magnetic order lies only 1.0 meV per Mn above the one that is given, and has a gap in r²SCAN+U that is about 0.5 eV narrower."]}, "run_times": {"this_property": ["r²SCAN+U single point with band energies, 6 runs (20 atoms, 256 k-points, spin-polarised): from 19 s (bands at 28 k-points) to 66 s (bands at 320 k-points) on 16 vCPUs (AMD EPYC), summing to 4.0 min.", "BoltzTraP2, band interpolation and Boltzmann transport (20 atoms, 18 bands, 483 irreducible k-points): 23 s on 4 vCPUs (AMD EPYC).", "Together these used 66 vCPU-minutes."]}}